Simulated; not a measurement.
{"material": "ErAs on H-terminated diamond(111)", "family": "contacts to diamond", "design": {"semiconductor": "diamond", "face": "(111)", "contact": "ErAs", "termination": "H"}, "name": "ErAs on H-terminated diamond(111)", "semiconductor": "diamond", "semiconductor_face": "(111)", "contact": "ErAs", "contact_structure": "rock salt", "contact_space_group": "Fm-3m", "spin": "none, so any magnetic order is left out", "terminating_element": "H", "segregated_element": null, "method": "Periodic cells of alternating semiconductor and contact, each with two interfaces and its own orientation of the contact, which takes the strain. The learned potential PET-MAD chose each cell's endings and arrangement. Our DFT code then relaxed all but the semiconductor's middle in r²SCAN (PAW, 480 eV). A barrier joins r²SCAN's Fermi level to the bulk's HSE06 band edges through the electrostatic potential in that middle, with spin–orbit coupling in the valence edge. It and the interface energy are means of the cell's two interfaces. The interface energy is against the bulk semiconductor and the strained contact, whose strain energy is the learned potential's, at the chemical potentials given, which are in the middle of any range that is left free, and against the pure element for any added atoms. That with no reservoir has each cell at the potentials that favour it least, of those that the two crystals allow. A relaxation has settled once its forces are under 0.12 eV/Å and the next step promises under 0.03 eV, or once they are under 0.35 eV/Å and two steps have gained under 0.03 eV.", "check_against_measurements": {"summary": "This method failed its comparison with measurements on such contacts. Against published hole barriers of 38 contacts on bare or terminated diamond, it was 0.62 eV off (root mean square), and 0.31 eV too high on average. The difference between two contacts or terminations was 0.66 eV off, which ties with the 0.67 eV of predicting none. Compounds and interface energies are unchecked. That comparison came before terminated faces were made to keep their order, and a rerun of most of those cases was no better. The calculated gap is 5.30 eV, against a measured 5.47 (as quoted by Baumann and Nemanich, Journal of Applied Physics 83, 2072, 1998). So these values are this method's, and aren't known to be a real contact's.", "properties": {}}, "known_limit": "Where our DFT code holds a lanthanide's 4f shell in the core, it uses pslibrary's PAW files with an added f projector. That projector was set by agreement with VASP, so a repeat in VASP isn't wholly independent.", "notes": ["arsenic's chemical potential is against its layers as r²SCAN relaxed them, which lie much further apart than in grey arsenic", "the 4f electrons of Er are held in the core, as for a trivalent atom", "every interface is clean and at 0 K; the search lets the outer 3 to 4 Å of each crystal mix, which for a reactive metal can take up most or all of the contact, as that may be only 11 Å thick", "the search is short and can miss the lowest arrangement, and the barriers have no image lowering or band bending", "the k-mesh is shifted to leave out the zone's centre, so states at a band's very edge aren't sampled; a negative barrier means that the Fermi level lies in the band, and its size is rough", "VASP supplied the band edges' small steps from the k-mesh to the true extrema, and the spin–orbit shift", "the learned potential was given Y in place of Er", "each face has one terminating atom for each of its outer atoms, and the search favoured arrangements that keep that layer on it under the contact"], "electron_barrier_eV": 1.94, "hole_barrier_eV": 3.36, "hse06_band_gap_eV": 5.3, "interface_energy_J_per_m2": 1.1, "interface_energy_with_no_reservoir_J_per_m2": 1.47, "values_are": "means over the cells", "cells_without_a_result": 0, "barrier_standard_error_eV": 0.1, "barrier_standard_error_is": "from the 0.14 eV by which such a contact's cells usually scatter", "chemical_potentials_against_the_elements_eV": {"C": 0.0, "Er": -1.8, "As": -1.8}, "cells": [{"contact_face": "(111)", "contact_strains_percent": [-5.3, -5.3], "area_angstrom2": 38.4, "formula": "C140H14As12Er13", "electron_barrier_eV": 1.93, "hole_barrier_eV": 3.36, "interface_energy_J_per_m2": 1.1, "k_mesh": [6, 6, 1], "largest_force_eV_per_angstrom": 0.165, "relaxation_settled": true, "thickest_mixed_layer_angstrom": 0.0, "contact_atoms": 25, "contact_atoms_over_3.6_angstrom_from_the_semiconductors": 25, "structure_from_the_learned_potential": {"lattice_angstrom": [[-1.259, 6.541, 0.0], [-5.035, -4.361, 0.0], [-0.866, 1.457, 38.761]], "species": ["As", "As", "As", "Er", "Er", "H", "H", "H", "H", "H", "H", "H", "C", "C", "C", "C", "C", "C", "C", "C", "C", "C", "C", "C", "C", "C", "C", "C", "C", "C", "C", "C", "C", "C", "C", "C", "C", "C", "C", "C", "C", "C", "C", "C", "C", "C", "C", "C", "C", "C", "C", "C", "C", "C", "C", "C", "C", "C", "C", "C", "C", "C", "C", "C", "C", "C", "C", "C", "C", "C", "C", "C", "C", "C", "C", "C", "C", "C", "C", "C", "C", "C", "C", "C", "C", "C", "C", "C", "C", "C", "C", "C", "C", "C", "C", "C", "C", "C", "C", "C", "C", "C", "C", "C", "C", "C", "C", "C", "C", "C", "C", "C", "C", "C", "C", "C", "C", "C", "C", "C", "C", "C", "C", "C", "C", "C", "C", "C", "C", "C", "C", "C", "C", "C", "C", "C", "C", "C", "C", "C", "C", "C", "C", "C", "C", "C", "C", "C", "C", "C", "C", "C", "H", "H", "H", "H", "H", "H", "H", "Er", "Er", "As", "As", "As", "Er", "Er", "Er", "As", "As", "As", "Er", "Er", "Er", "As", "As", "As", "Er", "Er", "Er"], "cartesian_positions_angstrom": [[-4.604, -3.546, -13.029], [-1.99, 3.61, -13.028], [-3.392, -0.054, -13.028], [-1.229, -0.723, -11.609], [-3.748, 2.181, -11.612], [-2.565, -1.489, -9.567], [-1.195, 5.046, -9.564], [-1.247, 0.781, -9.569], [-5.078, 2.927, -9.56], [-5.026, -1.459, -9.564], [-3.765, 0.664, -9.556], [-2.466, 2.936, -9.56], [-5.033, -1.451, -8.459], [-1.254, 5.083, -8.444], [-2.521, -1.454, -8.446], [-1.255, 0.729, -8.448], [-2.512, 2.909, -8.441], [-3.777, 0.723, -8.438], [-5.034, 2.906, -8.442], [-1.257, -0.727, -7.976], [-2.518, 1.454, -7.971], [-3.773, 3.634, -7.968], [-5.033, 1.451, -7.97], [-3.78, -0.729, -7.967], [-1.251, 3.632, -7.966], [-5.034, -2.901, -7.966], [-1.257, -0.732, -6.419], [-2.516, 1.45, -6.422], [-3.775, 3.63, -6.418], [-3.775, -0.733, -6.42], [-5.034, 1.45, -6.422], [-5.034, -2.91, -6.416], [-1.257, 3.631, -6.422], [-5.033, -4.366, -5.908], [-2.514, 4.355, -5.906], [-2.517, -0.004, -5.908], [-3.775, -2.186, -5.904], [-3.775, 2.173, -5.908], [-5.034, -0.004, -5.906], [-1.258, 2.178, -5.906], [-5.035, -4.367, -4.367], [-3.774, 2.174, -4.368], [-5.036, -0.004, -4.365], [-2.519, -0.002, -4.366], [-2.517, 4.354, -4.365], [-3.778, -2.184, -4.365], [-1.259, 2.177, -4.366], [-5.036, -1.458, -3.853], [-1.26, 5.083, -3.852], [-3.777, 0.722, -3.854], [-5.033, 2.902, -3.857], [-1.258, 0.723, -3.856], [-2.517, 2.9, -3.852], [-2.517, -1.457, -3.856], [-5.036, -1.454, -2.313], [-1.259, 5.088, -2.313], [-3.777, 0.727, -2.313], [-5.036, 2.907, -2.313], [-1.259, 0.727, -2.313], [-2.518, 2.907, -2.313], [-2.518, -1.454, -2.313], [-3.777, -0.727, -1.799], [-5.036, 1.454, -1.799], [-2.518, 1.454, -1.799], [-3.777, 3.634, -1.799], [-5.036, -2.907, -1.799], [-1.259, 3.634, -1.799], [-1.259, -0.727, -1.799], [-3.777, -0.727, -0.257], [-5.036, 1.454, -0.257], [-2.518, 1.454, -0.257], [-3.777, 3.634, -0.257], [-5.036, -2.907, -0.257], [-1.259, 3.634, -0.257], [-1.259, -0.727, -0.257], [-2.518, 0.0, 0.257], [-3.777, 2.18, 0.257], [-1.259, 2.18, 0.257], [-2.518, 4.361, 0.257], [-3.777, -2.18, 0.257], [-5.036, 0.0, 0.257], [-1.259, 6.541, 0.257], [-2.518, 0.0, 1.799], [-3.777, 2.18, 1.799], [-1.259, 2.18, 1.799], [-2.518, 4.361, 1.799], [-3.777, -2.18, 1.799], [-5.036, 0.0, 1.799], [-1.259, 6.541, 1.799], [-1.259, 0.727, 2.313], [-2.518, 2.907, 2.313], [-5.036, -1.454, 2.313], [-1.259, 5.088, 2.313], [-2.518, -1.454, 2.313], [-3.777, 0.727, 2.313], [-5.036, 2.907, 2.313], [-1.258, 0.728, 3.853], [-2.516, 2.904, 3.854], [-5.035, -1.452, 3.852], [-1.256, 5.084, 3.85], [-2.516, -1.454, 3.852], [-3.771, 0.727, 3.854], [-5.035, 2.906, 3.852], [-1.258, 3.633, 4.364], [-1.255, -0.727, 4.367], [-3.776, -0.727, 4.363], [-2.514, 1.454, 4.369], [-5.034, -2.906, 4.364], [-3.774, 3.632, 4.363], [-5.034, 1.452, 4.364], [-3.782, -0.732, 5.902], [-1.265, 3.63, 5.904], [-1.263, -0.73, 5.908], [-5.041, -2.912, 5.906], [-2.525, 1.45, 5.907], [-3.786, 3.63, 5.904], [-5.041, 1.452, 5.905], [-2.524, -0.004, 6.416], [-6.299, 2.177, 6.417], [-1.266, 2.176, 6.415], [-2.526, 4.357, 6.418], [-5.039, -0.002, 6.414], [-3.783, 2.178, 6.42], [-3.783, -2.182, 6.419], [-2.52, -0.006, 7.957], [-5.037, -0.001, 7.955], [-2.52, 4.356, 7.96], [-6.294, 2.176, 7.957], [-3.778, 2.178, 7.963], [-3.779, -2.182, 7.958], [-1.258, 2.178, 7.957], [-3.777, 0.723, 8.467], [-2.519, -1.458, 8.47], [-1.26, 5.084, 8.468], [-1.26, 0.723, 8.466], [-5.036, -1.454, 8.466], [-2.518, 2.903, 8.471], [-5.039, 2.907, 8.468], [-3.78, 0.718, 10.012], [-2.524, -1.452, 10.016], [-1.266, 5.084, 10.015], [-5.036, -1.45, 10.012], [-1.264, 0.723, 10.014], [-5.043, 2.906, 10.017], [-2.518, 2.905, 10.024], [-5.039, 1.449, 10.488], [-5.043, -2.904, 10.488], [-1.264, -0.729, 10.491], [-2.524, 1.446, 10.492], [-1.257, 3.633, 10.494], [-3.783, 3.632, 10.492], [-3.781, -0.73, 10.509], [-4.998, 1.425, 11.606], [-5.036, -2.861, 11.607], [-1.316, -0.759, 11.61], [-3.771, -0.73, 11.615], [-2.524, 1.379, 11.613], [-1.198, 3.662, 11.616], [-3.83, 3.642, 11.614], [-5.037, -4.354, 13.674], [-2.51, 2.914, 13.67], [-4.175, 1.374, 15.082], [-1.76, -1.422, 15.087], [-5.386, -2.116, 15.088], [-5.877, 0.008, 16.915], [-2.088, 0.737, 16.914], [-4.61, 3.63, 16.915], [-3.772, -0.721, 18.634], [-6.291, 2.187, 18.647], [-2.514, 2.913, 18.646], [-2.934, 5.093, 20.41], [-4.194, 1.455, 20.41], [-5.45, -2.171, 20.41], [-5.872, 0.006, 22.186], [-2.094, 0.733, 22.173], [-4.613, 3.639, 22.172], [-3.765, -0.724, 23.904], [-6.292, 2.194, 23.905], [-2.521, 2.907, 23.906]]}, "structure_relaxed_in_r2scan": {"lattice_angstrom": [[-1.259, 6.541, 0.0], [-5.035, -4.361, 0.0], [-0.839, 1.456, 38.989]], "species": ["As", "As", "As", "Er", "Er", "H", "H", "H", "H", "H", "H", "H", "C", "C", "C", "C", "C", "C", "C", "C", "C", "C", "C", "C", "C", "C", "C", "C", "C", "C", "C", "C", "C", "C", "C", "C", "C", "C", "C", "C", "C", "C", "C", "C", "C", "C", "C", "C", "C", "C", "C", "C", "C", "C", "C", "C", "C", "C", "C", "C", "C", "C", "C", "C", "C", "C", "C", "C", "C", "C", "C", "C", "C", "C", "C", "C", "C", "C", "C", "C", "C", "C", "C", "C", "C", "C", "C", "C", "C", "C", "C", "C", "C", "C", "C", "C", "C", "C", "C", "C", "C", "C", "C", "C", "C", "C", "C", "C", "C", "C", "C", "C", "C", "C", "C", "C", "C", "C", "C", "C", "C", "C", "C", "C", "C", "C", "C", "C", "C", "C", "C", "C", "C", "C", "C", "C", "C", "C", "C", "C", "C", "C", "C", "C", "C", "C", "C", "C", "C", "C", "C", "C", "H", "H", "H", "H", "H", "H", "H", "Er", "Er", "As", "As", "As", "Er", "Er", "Er", "As", "As", "As", "Er", "Er", "Er", "As", "As", "As", "Er", "Er", "Er"], "cartesian_positions_angstrom": [[-4.604, -3.547, -13.319], [-1.988, 3.602, -13.327], [-3.397, -0.07, -13.317], [-1.221, -0.731, -12.007], [-3.743, 2.169, -12.014], [-2.532, -1.46, -9.569], [-1.244, 5.077, -9.568], [-1.261, 0.747, -9.568], [-5.057, 2.914, -9.571], [-5.041, -1.451, -9.576], [-3.78, 0.711, -9.566], [-2.504, 2.92, -9.568], [-5.038, -1.453, -8.474], [-1.26, 5.087, -8.456], [-2.518, -1.452, -8.457], [-1.259, 0.728, -8.456], [-2.519, 2.907, -8.456], [-3.781, 0.727, -8.455], [-5.037, 2.91, -8.46], [-1.258, -0.726, -7.975], [-2.52, 1.453, -7.974], [-3.777, 3.634, -7.974], [-5.038, 1.457, -7.972], [-3.781, -0.729, -7.976], [-1.258, 3.632, -7.974], [-5.037, -2.903, -7.975], [-1.26, -0.727, -6.424], [-2.521, 1.454, -6.424], [-3.777, 3.636, -6.423], [-3.776, -0.725, -6.425], [-5.036, 1.452, -6.422], [-5.038, -2.908, -6.424], [-1.26, 3.634, -6.424], [-5.036, -4.361, -5.912], [-2.517, 4.361, -5.91], [-2.518, 0.0, -5.91], [-3.778, -2.18, -5.914], [-3.778, 2.182, -5.91], [-5.036, -0.002, -5.91], [-1.261, 2.18, -5.91], [-5.036, -4.362, -4.369], [-3.78, 2.181, -4.368], [-5.035, -0.001, -4.368], [-2.517, -0.0, -4.367], [-2.52, 4.361, -4.367], [-3.778, -2.18, -4.371], [-1.26, 2.181, -4.368], [-5.035, -1.454, -3.854], [-1.259, 5.086, -3.855], [-3.776, 0.727, -3.855], [-5.038, 2.908, -3.855], [-1.258, 0.727, -3.854], [-2.519, 2.906, -3.855], [-2.519, -1.454, -3.854], [-5.036, -1.454, -2.313], [-1.259, 5.088, -2.313], [-3.777, 0.727, -2.313], [-5.036, 2.907, -2.313], [-1.259, 0.727, -2.313], [-2.518, 2.907, -2.313], [-2.518, -1.454, -2.313], [-3.777, -0.727, -1.799], [-5.036, 1.454, -1.799], [-2.518, 1.454, -1.799], [-3.777, 3.634, -1.799], [-5.036, -2.907, -1.799], [-1.259, 3.634, -1.799], [-1.259, -0.727, -1.799], [-3.777, -0.727, -0.257], [-5.036, 1.454, -0.257], [-2.518, 1.454, -0.257], [-3.777, 3.634, -0.257], [-5.036, -2.907, -0.257], [-1.259, 3.634, -0.257], [-1.259, -0.727, -0.257], [-2.518, 0.0, 0.257], [-3.777, 2.18, 0.257], [-1.259, 2.18, 0.257], [-2.518, 4.361, 0.257], [-3.777, -2.18, 0.257], [-5.036, 0.0, 0.257], [-1.259, 6.541, 0.257], [-2.518, 0.0, 1.799], [-3.777, 2.18, 1.799], [-1.259, 2.18, 1.799], [-2.518, 4.361, 1.799], [-3.777, -2.18, 1.799], [-5.036, 0.0, 1.799], [-1.259, 6.541, 1.799], [-1.259, 0.727, 2.313], [-2.518, 2.907, 2.313], [-5.036, -1.454, 2.313], [-1.259, 5.088, 2.313], [-2.518, -1.454, 2.313], [-3.777, 0.727, 2.313], [-5.036, 2.907, 2.313], [-1.259, 0.728, 3.854], [-2.516, 2.907, 3.854], [-5.035, -1.453, 3.854], [-1.258, 5.089, 3.854], [-2.518, -1.455, 3.854], [-3.776, 0.727, 3.854], [-5.036, 2.909, 3.854], [-1.258, 3.635, 4.368], [-1.259, -0.727, 4.368], [-3.776, -0.727, 4.368], [-2.517, 1.453, 4.369], [-5.036, -2.906, 4.369], [-3.775, 3.633, 4.369], [-5.034, 1.455, 4.367], [-3.778, -0.728, 5.91], [-1.259, 3.636, 5.911], [-1.258, -0.726, 5.91], [-5.034, -2.906, 5.911], [-2.519, 1.452, 5.911], [-3.776, 3.633, 5.911], [-5.036, 1.454, 5.909], [-2.518, -0.002, 6.423], [-6.294, 2.181, 6.424], [-1.259, 2.181, 6.42], [-2.518, 4.362, 6.425], [-5.034, 0.001, 6.424], [-3.776, 2.179, 6.425], [-3.774, -2.181, 6.425], [-2.517, 0.002, 7.966], [-5.035, -0.001, 7.967], [-2.517, 4.36, 7.967], [-6.295, 2.18, 7.966], [-3.775, 2.182, 7.968], [-3.776, -2.18, 7.968], [-1.256, 2.18, 7.963], [-3.776, 0.727, 8.479], [-2.517, -1.452, 8.477], [-1.257, 5.087, 8.479], [-1.258, 0.728, 8.48], [-5.035, -1.454, 8.481], [-2.514, 2.906, 8.479], [-5.036, 2.906, 8.478], [-3.775, 0.728, 10.029], [-2.519, -1.451, 10.026], [-1.26, 5.086, 10.029], [-5.03, -1.451, 10.032], [-1.256, 0.725, 10.03], [-5.033, 2.908, 10.028], [-2.519, 2.907, 10.03], [-5.036, 1.454, 10.511], [-5.033, -2.906, 10.511], [-1.258, -0.728, 10.513], [-2.516, 1.453, 10.512], [-1.258, 3.632, 10.513], [-3.776, 3.638, 10.513], [-3.773, -0.724, 10.525], [-5.012, 1.448, 11.623], [-5.036, -2.885, 11.623], [-1.277, -0.745, 11.626], [-3.773, -0.724, 11.627], [-2.515, 1.431, 11.624], [-1.24, 3.645, 11.625], [-3.796, 3.649, 11.625], [-5.048, -4.349, 13.966], [-2.532, 2.919, 13.966], [-4.185, 1.365, 15.261], [-1.772, -1.414, 15.274], [-5.388, -2.105, 15.259], [-5.885, 0.01, 17.094], [-2.086, 0.742, 17.096], [-4.612, 3.627, 17.096], [-3.769, -0.722, 18.734], [-6.29, 2.184, 18.755], [-2.512, 2.914, 18.755], [-2.928, 5.091, 20.463], [-4.186, 1.455, 20.463], [-5.444, -2.176, 20.463], [-5.86, 0.002, 22.194], [-2.082, 0.727, 22.173], [-4.599, 3.636, 22.173], [-3.745, -0.732, 23.834], [-6.277, 2.192, 23.834], [-2.509, 2.9, 23.833]]}}, {"contact_face": "(111)", "contact_strains_percent": [-5.3, -5.3], "area_angstrom2": 38.4, "formula": "C140H14As12Er13", "electron_barrier_eV": 1.95, "hole_barrier_eV": 3.35, "interface_energy_J_per_m2": 1.1, "k_mesh": [6, 6, 1], "largest_force_eV_per_angstrom": 0.163, "relaxation_settled": true, "thickest_mixed_layer_angstrom": 0.0, "contact_atoms": 25, "contact_atoms_over_3.6_angstrom_from_the_semiconductors": 25, "structure_from_the_learned_potential": {"lattice_angstrom": [[-1.259, 6.541, 0.0], [-5.035, -4.361, 0.0], [-1.703, -1.475, 38.759]], "species": ["As", "As", "As", "Er", "Er", "H", "H", "H", "H", "H", "H", "H", "C", "C", "C", "C", "C", "C", "C", "C", "C", "C", "C", "C", "C", "C", "C", "C", "C", "C", "C", "C", "C", "C", "C", "C", "C", "C", "C", "C", "C", "C", "C", "C", "C", "C", "C", "C", "C", "C", "C", "C", "C", "C", "C", "C", "C", "C", "C", "C", "C", "C", "C", "C", "C", "C", "C", "C", "C", "C", "C", "C", "C", "C", "C", "C", "C", "C", "C", "C", "C", "C", "C", "C", "C", "C", "C", "C", "C", "C", "C", "C", "C", "C", "C", "C", "C", "C", "C", "C", "C", "C", "C", "C", "C", "C", "C", "C", "C", "C", "C", "C", "C", "C", "C", "C", "C", "C", "C", "C", "C", "C", "C", "C", "C", "C", "C", "C", "C", "C", "C", "C", "C", "C", "C", "C", "C", "C", "C", "C", "C", "C", "C", "C", "C", "C", "C", "C", "C", "C", "C", "C", "H", "H", "H", "H", "H", "H", "H", "Er", "Er", "As", "As", "As", "Er", "Er", "Er", "As", "As", "As", "Er", "Er", "Er", "As", "As", "As", "Er", "Er", "Er"], "cartesian_positions_angstrom": [[-5.359, 0.797, -15.082], [-1.733, 1.502, -15.081], [-2.899, -2.249, -15.078], [-1.231, -0.71, -13.675], [-5.013, -1.437, -13.653], [-3.77, 2.185, -11.617], [-1.314, 2.15, -11.617], [-5.018, 0.064, -11.619], [-6.237, 2.199, -11.62], [-2.556, 0.021, -11.617], [-3.722, -2.213, -11.618], [-2.512, 4.32, -11.618], [-3.773, 2.178, -10.512], [-1.259, 2.179, -10.499], [-5.033, 0.003, -10.501], [-3.771, -2.184, -10.5], [-6.288, 2.18, -10.499], [-2.518, -0.0, -10.496], [-2.513, 4.36, -10.498], [-5.031, -1.453, -10.031], [-1.255, 0.724, -10.024], [-2.518, 2.905, -10.018], [-1.255, 5.088, -10.022], [-5.028, 2.904, -10.017], [-2.514, -1.456, -10.021], [-3.776, 0.729, -10.017], [-1.256, 0.724, -8.474], [-2.513, 2.912, -8.468], [-1.254, 5.088, -8.472], [-5.03, 2.906, -8.467], [-5.035, -1.455, -8.474], [-3.774, 0.727, -8.466], [-2.515, -1.454, -8.468], [-2.512, 1.457, -7.962], [-5.034, 1.452, -7.96], [-3.772, 3.634, -7.958], [-1.254, -0.73, -7.958], [-1.254, 3.636, -7.958], [-3.776, -0.728, -7.961], [-5.033, -2.91, -7.958], [-2.514, 1.452, -6.417], [-5.034, 1.456, -6.419], [-3.777, 3.636, -6.418], [-1.256, -0.728, -6.416], [-1.257, 3.637, -6.417], [-5.031, -2.91, -6.415], [-3.776, -0.731, -6.417], [0.002, -0.003, -5.905], [-3.774, -2.182, -5.904], [-2.516, -0.003, -5.905], [-1.253, 2.182, -5.906], [-5.032, 0.002, -5.908], [-3.773, 2.182, -5.907], [-2.518, 4.36, -5.908], [-5.034, -4.358, -4.367], [-3.774, -2.183, -4.368], [-1.256, 2.181, -4.365], [-2.516, -0.002, -4.365], [-3.774, 2.182, -4.367], [-5.034, -0.0, -4.367], [-2.518, 4.362, -4.37], [-5.03, -1.455, -3.855], [-1.259, 5.089, -3.856], [-3.774, 0.727, -3.854], [-5.034, 2.907, -3.852], [-1.257, 0.727, -3.854], [-2.514, 2.909, -3.855], [-2.517, -1.456, -3.854], [-5.036, -1.454, -2.313], [-1.259, 5.088, -2.313], [-3.777, 0.727, -2.313], [-5.036, 2.907, -2.313], [-1.259, 0.727, -2.313], [-2.518, 2.907, -2.313], [-2.518, -1.454, -2.313], [-3.777, -0.727, -1.799], [-5.036, 1.454, -1.799], [-2.518, 1.454, -1.799], [-3.777, 3.634, -1.799], [-5.036, -2.907, -1.799], [-1.259, 3.634, -1.799], [-1.259, -0.727, -1.799], [-3.777, -0.727, -0.257], [-5.036, 1.454, -0.257], [-2.518, 1.454, -0.257], [-3.777, 3.634, -0.257], [-5.036, -2.907, -0.257], [-1.259, 3.634, -0.257], [-1.259, -0.727, -0.257], [-2.518, 0.0, 0.257], [-3.777, 2.18, 0.257], [-1.259, 2.18, 0.257], [-2.518, 4.361, 0.257], [-3.777, -2.18, 0.257], [-5.036, 0.0, 0.257], [-1.259, 6.541, 0.257], [-2.518, 0.0, 1.799], [-3.777, 2.18, 1.799], [-1.259, 2.18, 1.799], [-2.518, 4.361, 1.799], [-3.777, -2.18, 1.799], [-5.036, 0.0, 1.799], [-1.259, 6.541, 1.799], [-1.259, 0.727, 2.313], [-2.518, 2.907, 2.313], [-5.036, -1.454, 2.313], [-1.259, 5.088, 2.313], [-2.518, -1.454, 2.313], [-3.777, 0.727, 2.313], [-5.036, 2.907, 2.313], [-1.258, 0.727, 3.854], [-2.511, 2.904, 3.856], [-5.031, -1.454, 3.856], [-1.255, 5.085, 3.856], [-2.515, -1.455, 3.848], [-3.775, 0.726, 3.855], [-5.033, 2.905, 3.853], [-2.518, 1.45, 4.367], [-5.034, -2.91, 4.365], [-1.254, 3.632, 4.367], [-3.771, -0.728, 4.364], [-1.259, -0.728, 4.364], [-3.772, 3.633, 4.364], [-5.032, 1.453, 4.372], [-2.514, 1.457, 5.909], [-3.768, -0.725, 5.906], [-1.248, 3.637, 5.905], [-5.032, -2.906, 5.909], [-1.25, -0.73, 5.908], [-3.768, 3.636, 5.907], [-5.025, 1.458, 5.91], [-3.77, -2.18, 6.42], [-1.248, 6.538, 6.418], [-2.508, 4.357, 6.421], [-1.256, 2.186, 6.419], [-5.028, 0.006, 6.413], [-2.508, 0.002, 6.42], [-3.773, 2.185, 6.421], [-3.771, -2.177, 7.969], [0.013, 0.002, 7.971], [-1.245, 2.185, 7.968], [-5.023, -0.001, 7.965], [-2.507, 4.365, 7.973], [-2.506, 0.002, 7.973], [-3.766, 2.179, 7.978], [-1.245, 5.088, 8.442], [-2.506, 2.91, 8.443], [-1.246, 0.73, 8.44], [-3.766, 0.722, 8.444], [-5.026, 2.912, 8.444], [-2.51, -1.452, 8.441], [-5.025, -1.45, 8.454], [-1.2, 5.061, 9.562], [-2.462, 2.94, 9.56], [-3.757, 0.664, 9.56], [-1.243, 0.778, 9.56], [-5.081, 2.934, 9.562], [-2.549, -1.484, 9.561], [-5.023, -1.435, 9.559], [-3.771, 2.186, 11.616], [-1.248, -0.723, 11.63], [-3.416, -0.052, 13.033], [-2.008, 3.604, 13.034], [-4.622, -3.544, 13.036], [-2.921, -2.18, 14.861], [-1.676, 1.448, 14.861], [-5.449, 0.737, 14.862], [-1.252, -0.727, 16.594], [-5.029, -1.454, 16.581], [-3.77, 2.181, 16.593], [-4.61, -3.635, 18.356], [-3.355, -0.002, 18.356], [-2.088, 3.633, 18.357], [-2.933, -2.183, 20.118], [-1.675, 1.451, 20.12], [-5.451, 0.725, 20.132], [-1.264, -0.729, 21.852], [-5.028, -1.466, 21.852], [-3.768, 2.184, 21.852]]}, "structure_relaxed_in_r2scan": {"lattice_angstrom": [[-1.259, 6.541, 0.0], [-5.035, -4.361, 0.0], [-1.722, -1.457, 39.046]], "species": ["As", "As", "As", "Er", "Er", "H", "H", "H", "H", "H", "H", "H", "C", "C", "C", "C", "C", "C", "C", "C", "C", "C", "C", "C", "C", "C", "C", "C", "C", "C", "C", "C", "C", "C", "C", "C", "C", "C", "C", "C", "C", "C", "C", "C", "C", "C", "C", "C", "C", "C", "C", "C", "C", "C", "C", "C", "C", "C", "C", "C", "C", "C", "C", "C", "C", "C", "C", "C", "C", "C", "C", "C", "C", "C", "C", "C", "C", "C", "C", "C", "C", "C", "C", "C", "C", "C", "C", "C", "C", "C", "C", "C", "C", "C", "C", "C", "C", "C", "C", "C", "C", "C", "C", "C", "C", "C", "C", "C", "C", "C", "C", "C", "C", "C", "C", "C", "C", "C", "C", "C", "C", "C", "C", "C", "C", "C", "C", "C", "C", "C", "C", "C", "C", "C", "C", "C", "C", "C", "C", "C", "C", "C", "C", "C", "C", "C", "C", "C", "C", "C", "C", "C", "H", "H", "H", "H", "H", "H", "H", "Er", "Er", "As", "As", "As", "Er", "Er", "Er", "As", "As", "As", "Er", "Er", "Er", "As", "As", "As", "Er", "Er", "Er"], "cartesian_positions_angstrom": [[-5.359, 0.809, -15.392], [-1.718, 1.498, -15.381], [-2.903, -2.254, -15.391], [-1.243, -0.726, -14.075], [-5.009, -1.414, -14.063], [-3.776, 2.181, -11.624], [-1.282, 2.171, -11.627], [-5.037, 0.019, -11.622], [-6.284, 2.185, -11.623], [-2.534, 0.01, -11.626], [-3.756, -2.184, -11.628], [-2.522, 4.345, -11.623], [-3.778, 2.182, -10.522], [-1.263, 2.182, -10.516], [-5.035, -0.002, -10.511], [-3.78, -2.18, -10.516], [-6.298, 2.179, -10.511], [-2.519, 0.0, -10.513], [-2.52, 4.363, -10.511], [-5.038, -1.456, -10.031], [-1.261, 0.728, -10.028], [-2.521, 2.908, -10.027], [-1.259, 5.086, -10.028], [-5.037, 2.907, -10.03], [-2.521, -1.453, -10.029], [-3.778, 0.729, -10.028], [-1.262, 0.726, -8.476], [-2.52, 2.908, -8.478], [-1.26, 5.089, -8.477], [-5.038, 2.907, -8.48], [-5.037, -1.452, -8.479], [-3.781, 0.728, -8.477], [-2.517, -1.454, -8.478], [-2.521, 1.454, -7.965], [-5.038, 1.455, -7.964], [-3.779, 3.634, -7.967], [-1.259, -0.728, -7.965], [-1.261, 3.634, -7.967], [-3.776, -0.727, -7.966], [-5.036, -2.906, -7.968], [-2.519, 1.455, -6.422], [-5.04, 1.453, -6.422], [-3.779, 3.634, -6.425], [-1.259, -0.726, -6.422], [-1.259, 3.635, -6.424], [-5.038, -2.905, -6.425], [-3.776, -0.728, -6.423], [-0.001, 0.003, -5.909], [-3.778, -2.182, -5.909], [-2.518, 0.0, -5.909], [-1.26, 2.182, -5.909], [-5.034, -0.002, -5.91], [-3.78, 2.18, -5.909], [-2.518, 4.36, -5.912], [-5.037, -4.361, -4.366], [-3.776, -2.18, -4.367], [-1.262, 2.183, -4.367], [-2.517, 0.0, -4.366], [-3.779, 2.18, -4.366], [-5.036, -0.002, -4.368], [-2.517, 4.363, -4.37], [-5.035, -1.456, -3.855], [-1.258, 5.087, -3.854], [-3.777, 0.725, -3.855], [-5.037, 2.907, -3.854], [-1.258, 0.729, -3.855], [-2.52, 2.909, -3.855], [-2.516, -1.454, -3.854], [-5.036, -1.454, -2.313], [-1.259, 5.088, -2.313], [-3.777, 0.727, -2.313], [-5.036, 2.907, -2.313], [-1.259, 0.727, -2.313], [-2.518, 2.907, -2.313], [-2.518, -1.454, -2.313], [-3.777, -0.727, -1.799], [-5.036, 1.454, -1.799], [-2.518, 1.454, -1.799], [-3.777, 3.634, -1.799], [-5.036, -2.907, -1.799], [-1.259, 3.634, -1.799], [-1.259, -0.727, -1.799], [-3.777, -0.727, -0.257], [-5.036, 1.454, -0.257], [-2.518, 1.454, -0.257], [-3.777, 3.634, -0.257], [-5.036, -2.907, -0.257], [-1.259, 3.634, -0.257], [-1.259, -0.727, -0.257], [-2.518, 0.0, 0.257], [-3.777, 2.18, 0.257], [-1.259, 2.18, 0.257], [-2.518, 4.361, 0.257], [-3.777, -2.18, 0.257], [-5.036, 0.0, 0.257], [-1.259, 6.541, 0.257], [-2.518, 0.0, 1.799], [-3.777, 2.18, 1.799], [-1.259, 2.18, 1.799], [-2.518, 4.361, 1.799], [-3.777, -2.18, 1.799], [-5.036, 0.0, 1.799], [-1.259, 6.541, 1.799], [-1.259, 0.727, 2.313], [-2.518, 2.907, 2.313], [-5.036, -1.454, 2.313], [-1.259, 5.088, 2.313], [-2.518, -1.454, 2.313], [-3.777, 0.727, 2.313], [-5.036, 2.907, 2.313], [-1.261, 0.726, 3.853], [-2.516, 2.911, 3.853], [-5.035, -1.453, 3.853], [-1.257, 5.088, 3.854], [-2.519, -1.454, 3.853], [-3.776, 0.726, 3.853], [-5.038, 2.908, 3.853], [-2.518, 1.456, 4.366], [-5.038, -2.907, 4.367], [-1.257, 3.635, 4.37], [-3.776, -0.727, 4.37], [-1.258, -0.728, 4.366], [-3.777, 3.634, 4.367], [-5.033, 1.454, 4.369], [-2.518, 1.455, 5.907], [-3.776, -0.728, 5.911], [-1.258, 3.632, 5.911], [-5.036, -2.906, 5.908], [-1.261, -0.727, 5.908], [-3.778, 3.634, 5.909], [-5.037, 1.455, 5.91], [-3.777, -2.182, 6.424], [-1.262, 6.542, 6.42], [-2.518, 4.36, 6.419], [-1.259, 2.179, 6.424], [-5.034, 0.0, 6.419], [-2.517, 0.001, 6.421], [-3.777, 2.18, 6.422], [-3.78, -2.177, 7.973], [-0.0, -0.001, 7.97], [-1.262, 2.182, 7.971], [-5.035, -0.003, 7.966], [-2.515, 4.36, 7.969], [-2.517, -0.003, 7.97], [-3.78, 2.18, 7.972], [-1.257, 5.087, 8.454], [-2.521, 2.907, 8.455], [-1.26, 0.727, 8.451], [-3.777, 0.725, 8.451], [-5.037, 2.91, 8.455], [-2.515, -1.457, 8.456], [-5.039, -1.454, 8.465], [-1.237, 5.077, 9.566], [-2.493, 2.92, 9.566], [-3.775, 0.703, 9.562], [-1.261, 0.748, 9.563], [-5.062, 2.918, 9.566], [-2.533, -1.462, 9.568], [-5.041, -1.453, 9.568], [-3.75, 2.164, 11.95], [-1.222, -0.708, 11.954], [-3.406, -0.068, 13.256], [-1.994, 3.608, 13.246], [-4.601, -3.528, 13.255], [-2.9, -2.178, 15.082], [-1.674, 1.448, 15.085], [-5.443, 0.749, 15.088], [-1.246, -0.719, 16.75], [-5.026, -1.447, 16.712], [-3.764, 2.189, 16.744], [-4.61, -3.624, 18.452], [-3.36, 0.009, 18.455], [-2.083, 3.642, 18.449], [-2.938, -2.17, 20.155], [-1.68, 1.463, 20.161], [-5.453, 0.739, 20.19], [-1.281, -0.712, 21.825], [-5.037, -1.454, 21.819], [-3.771, 2.202, 21.824]]}}], "notes_on_the_results": {"notes": ["the search could add or remove atoms at the chemical potentials given, as if from a reservoir, and the interface energy includes what that gained; had the two crystals been their only source, with pure elements left over, the same cells would give 1.47 J/m², or less if those elements reacted in turn"]}, "run_times": ["structure search with the learned potential PET-MAD, 2 runs (179 atoms): 1,302 to 1,340 s each on 16 vCPUs (AMD EPYC).", "r²SCAN relaxation in our DFT code, 2 runs (179 atoms): 225 to 425 s each on 16 vCPUs (Intel Xeon).", "r²SCAN single point in our DFT code, 2 runs (179 atoms): 717 to 1,941 s each on 16 vCPUs (Intel Xeon)."]}